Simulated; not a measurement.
{"formula": "LaY2Ni4Al2", "space_group": "C2/m", "property": "orbital make-up of the electronic states", "method": {"name": "r²SCAN, with Löwdin's projections of the states", "program": "our DFT code", "known_error": "In our tests on 61 crystals, our DFT code and VASP agreed within 0.05 eV on a centre and 1 point on a share nine times in ten, but another choice of orbitals often changes a share by 10 to 60% of itself, and typically moves a centre by 0.1 eV, or by 0.3 for an early metal's d and 0.7 for a metal's p."}, "notes": ["Our DFT code projects the states on free atoms' orbitals, made orthogonal by Löwdin's method, and our own script averages over energy, so counts and shares are approximate.", "A shell's centre is the mean energy of the middle 80% of its filled states, over all its element's atoms, and its marks are the means around their 10% and 90% points. Its count includes its share of the bonds, so a formally empty shell has one too.", "Energies are from the Fermi level, and states are counted down to −12 eV, or −17 for La 5d, Y 4d and Al 3p. A shell may have gaps between its marks, so its centre is a mean and needn't be a level. Weight in a distant band can pull a mark far out, and the centre too.", "Densities of states are of both spins, and are converged to about 5%, except beside narrow peaks and in dips. Those at the Fermi level are averaged over about 0.1 eV, so beside a steep edge they take in its tail.", "The rest of the states lies in shells that aren't named, such as most elements' outer s, or in no orbital, as between the atoms. Most metals' empty p shells aren't projected on, so their neighbours' counts and shares take in part of that weight.", "The d shells of La and Y are wide enough to take in part of the neighbours' states, so their weight in the filled states and at the Fermi level can be too high.", "The f shell of La is empty in the free atom, so its count is mixed in from other states, and its weight in the filled states and at the Fermi level depends much on the projection."], "structure": {"cell": {"a": 10.029, "b": 4.153, "c": 8.114, "beta": 98.19}, "sites": [["La", "2a", 0, 0, 0], ["Y", "4i", 0.374, 0, 0.6149], ["Ni", "4i", 0.0862, 0, 0.6307], ["Ni", "4i", 0.2603, 0, 0.9116], ["Al", "4i", 0.3205, 0, 0.2201]], "relaxed_in": "r²SCAN", "starting_structure": "a calculated one from the Open Quantum Materials Database"}, "values": {"filled_shells": {"La 5d": {"electrons_per_atom": 2.3, "centre_eV": -2.45, "lower_mark_eV": -5.5, "upper_mark_eV": -0.4}, "La 4f": {"electrons_per_atom": 0.2, "centre_eV": -1.78, "lower_mark_eV": -3.5, "upper_mark_eV": -0.3}, "Y 4d": {"electrons_per_atom": 2.1, "centre_eV": -2.13, "lower_mark_eV": -4.8, "upper_mark_eV": -0.3}, "Ni 3d": {"electrons_per_atom": 8.9, "centre_eV": -1.98, "lower_mark_eV": -3.0, "upper_mark_eV": -1.0}, "Al 3p": {"electrons_per_atom": 2.5, "centre_eV": -2.64, "lower_mark_eV": -4.9, "upper_mark_eV": -0.5}}, "states_at_the_fermi_level_per_eV_per_atom": 0.67, "mean_states_per_eV_per_atom_in_ranges_from_the_fermi_level": {"−1.5 to 0 eV": 0.94, "−0.3 to 0 eV": 0.65, "0 to 0.3 eV": 0.79, "0 to 1.5 eV": 0.81}, "shares_at_the_fermi_level_percent": {"Ni 3d": 32, "Y 4d": 24, "Al 3p": 17, "La 5d": 13, "La 4f": 1, "the rest": 13}, "states_at_the_fermi_level_per_eV_per_atom_of_its_element": {"La 5d": 0.82, "La 4f": 0.076, "Y 4d": 0.73, "Ni 3d": 0.48, "Al 3p": 0.51}}, "ground_state": {"method": "r²SCAN", "program": "our DFT code", "energy_above_hull_meV_per_atom": 0, "magnetic_order": "none"}, "notes_on_the_results": {"notes": ["Within 1.5 eV of the Fermi level the density of states, per eV and atom and averaged over about 0.1 eV, is highest (2.14) at −1.25 eV. It stays above half of that from −2.98 to −1.07 eV, which reaches beyond those 1.5 eV. Within 1.5 eV of the Fermi level it is lowest (0.58) at +0.80 eV."]}, "run_times": {"this_property": ["Our DFT code, r²SCAN single point with density of states (9 atoms, 405 k-points, 2,312-point k-mesh for the density of states): 42 s on 16 vCPUs (AMD EPYC)."]}}